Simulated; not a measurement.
{"formula": "Fe2Co2Al7", "space_group": "C2/m", "property": "magnetic ground state among collinear orders", "method": {"name": "r²SCAN", "program": "dft", "known_error": "On metals of V to Ni other than oxides and halides in our tests, it told rightly whether a magnet has a net moment or is an antiferromagnet in 82 of 96, made strong magnets' net moments 14% too large on average, and gave moments to 13 of 22 that have no magnetic order. Its competing phases and elements may have used one too. Put on one zero, their energies agreed within 0.13 meV per atom in nine of ten, but about one magnetic run in fifty ended in another state."}, "notes": ["The moments are spins alone, and a site's is that within a sphere whose radius is about 0.4 of its atom's shortest bond.", "A label such as Al1 counts that element's sites, in the structure's order.", "The polarisation is averaged over about 0.1 eV.", "Moments that are too large can reverse the polarisation's sign, as they do in iron.", "r²SCAN puts the magnetic metals Cr, Fe and Co too low in energy beside many of their compounds, so one that has been made can seem unstable, most of all where that element is among its competing phases.", "In our tests r²SCAN made most magnetic metals' net moments too large, a few by over half. A weak moment can be several times too large, and even a large one may not be real."], "caution": "Some of these results are doubtful; see the notes after them.", "values": {"magnetic_order": "ferromagnetic", "kind_of_order_is_decided_in_this_method": true, "net_moment_μB_per_formula_unit": 5.05, "magnetisation_T": 0.4, "site_moments_μB": {"Fe": 2.0, "Co": 0.91, "Al1": -0.03, "Al2": -0.05, "Al3": -0.05}, "spin_polarisation_at_fermi_level_percent": 22, "list_of_orders": [{"order": "parallel spins", "energy_meV_per_magnetic_atom": 0}, {"order": "spins opposed in none of the Fe–Fe pairs at 2.42 Å, none of the Co–Fe pairs at 2.80 Å and half of the Co–Co pairs at 3.12 Å", "energy_meV_per_magnetic_atom": 22}, {"order": "spins opposed in none of the Fe–Fe pairs at 2.42 Å, 1/4 of the Co–Fe pairs at 2.80 Å and 1/4 of the Co–Co pairs at 3.12 Å", "energy_meV_per_magnetic_atom": 25}, {"order": "Co opposed to Fe (spins opposed in none of the Fe–Fe pairs at 2.42 Å, all of the Co–Fe pairs at 2.80 Å and none of the Co–Co pairs at 3.12 Å) (0.7 μB on Co)", "energy_meV_per_magnetic_atom": 52}, {"order": "spins opposed in all of the Fe–Fe pairs at 2.42 Å, none of the Co–Fe pairs at 2.80 Å and none of the Co–Co pairs at 3.12 Å (1.4 μB on Fe)", "energy_meV_per_magnetic_atom": 158}]}, "structure": {"cell": {"a": 6.109, "b": 7.569, "c": 6.447, "beta": 102.41}, "sites": [["Fe", "4i", 0.3866, 0, 0.6331], ["Co", "4g", 0, 0.2928, 0], ["Al", "2c", 0, 0, 0.5], ["Al", "4i", 0.1827, 0, 0.9303], ["Al", "8j", 0.2109, 0.2996, 0.6966]], "relaxed_in": "r²SCAN", "starting_structure": "a calculated one from the Alexandria database"}, "ground_state": {"method": "r²SCAN", "program": "dft", "energy_above_hull_meV_per_atom": 53}, "notes_on_the_results": {"notes": ["By their coarse meshes of k-points, the list's energies can be several meV off.", "This is the lowest state found from 27 collinear starts. The list's distances and energies, per Fe or Co atom, are from rougher runs with fewer k-points, on the structure relaxed from parallel spins. With the two compared states relaxed and with the full k-points, the best other state (spins opposed in none of the Fe–Fe pairs at 2.42 Å, half of Co–Fe at 2.80 Å and none of Co–Co at 3.12 Å) lies 17.9 meV per Fe or Co atom higher. The list leaves out further states, from +28 up."]}}